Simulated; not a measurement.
{"formula": "La2PdPtCu", "space_group": "P2_1/m", "property": "electric field gradients and quadrupole couplings", "method": {"name": "r²SCAN", "program": "our DFT code", "known_error": "These runs use's own PAW data, which differ from the ground state's."}, "notes": ["The gradients are for atoms at rest. Vzz is the tensor's principal value of largest size. A coupling is the size of eQVzz/h, for the isotope's tabulated quadrupole moment Q (Stone, IAEA, INDC(NDS)-0833, 2021). A site's number counts its element's sites in the structure's order.", "Spin–orbit coupling is left out, which can move the gradients at and beside Pt. In our tests it moved some heavy elements' by next to nothing, and Bi's in Bi₂Se₃ by over half.", "We haven't compared a gradient at Pt with measurement, so the known error doesn't cover it."], "caution": "Some of these results are doubtful; see the notes after them.", "structure": {"cell": {"a": 7.307, "b": 4.296, "c": 7.89, "beta": 112.35}, "sites": [["La", "2e", 0.0386, 0.25, 0.1976], ["La", "2e", 0.6124, 0.25, 0.3462], ["Pd", "2e", 0.0938, 0.25, 0.6111], ["Pt", "2e", 0.6799, 0.25, 0.8354], ["Cu", "2e", 0.3682, 0.25, 0.9471]], "relaxed_in": "r²SCAN", "starting_structure": "a calculated one from the Alexandria database"}, "values": {"sites": {"La1": {"Vzz_1e21_V_per_m2": 5.5, "asymmetry": 0.32, "isotope": "139La", "quadrupole_coupling_size_MHz": 27.4, "highest_NQR_line_MHz": 5.8}, "La2": {"Vzz_1e21_V_per_m2": 7.59, "asymmetry": 0.49, "isotope": "139La", "quadrupole_coupling_size_MHz": 37.8, "highest_NQR_line_MHz": 7.9}, "Pd": {"Vzz_1e21_V_per_m2": 12.8, "asymmetry": 0.88, "isotope": "105Pd", "quadrupole_coupling_size_MHz": 204, "highest_NQR_line_MHz": 55.0}, "Pt": {"Vzz_1e21_V_per_m2": -30.5, "asymmetry": 0.43, "Vzz_axis": "at 38° to its shortest bond (to Cu)"}, "Cu": {"Vzz_1e21_V_per_m2": 1.49, "asymmetry": 0.36, "isotope": "63Cu", "quadrupole_coupling_size_MHz": 7.94, "highest_NQR_line_MHz": 4.06}}}, "ground_state": {"method": "r²SCAN", "program": "our DFT code", "energy_above_hull_meV_per_atom": 92, "magnetic_order": "none"}, "notes_on_the_results": {"notes": ["By Löwdin's projections in our DFT code, Pt's d orbitals hold 9.04 electrons, and dxy + dx²−y² − (dxz + dyz)/2 − dz² is −0.05, with z along the axis of Vzz. These counts move charge from anions to cations, so they compare only between sites with like neighbours, and to about 0.03 electron. A positive imbalance makes Vzz more positive, but uneven p orbitals, which aren't counted, often outweigh it.", "The gradient at Pd and Pt is what is left of large parts that cancel. In our repeats of gradients over 0.3 × 10²¹ V/m² that passed our other checks, our DFT code's and VASP's sizes differed by over a quarter at 3 of 36 sites of Pd.", "At La1, La2, Pd and Cu, a coarser mesh of k-points may change the gradient by up to a quarter, or by 0.04 × 10²¹ V/m² where it is small.", "Where the asymmetry is near 1, Vzz's sign and axis say little."]}, "run_times": {"this_property": ["Our DFT code, r²SCAN single point with electric field gradients (10 atoms, 1,760 k-points): 63 s on 16 vCPUs (Intel Xeon).", "Our DFT code, r²SCAN single point with electric field gradients on a coarser k-mesh as a check (10 atoms, 840 k-points): 1.9 min on 4 vCPUs (Intel Xeon).", "Our DFT code, r²SCAN single point (10 atoms, 384 k-points): 34 s on 16 vCPUs (Intel Xeon).", "Together these used 33 vCPU-minutes."]}}